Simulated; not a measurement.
{"formula": "LaRh", "space_group": "Cmcm", "property": "electric field gradients and quadrupole couplings", "method": {"name": "r²SCAN", "program": "dft", "known_error": "In our tests on 74 crystals, 83 quadrupole couplings of various elements lay typically 10% from the measured ones, and within 25% four times in five, though small ones can be far off."}, "notes": ["The gradients are for atoms at rest. Vzz is the tensor's principal value of largest size. A coupling is the size of eQVzz/h, for the isotope's tabulated quadrupole moment Q (Stone, IAEA, INDC(NDS)-0833, 2021)."], "caution": "Some of these results are doubtful; see the notes after them.", "values": {"sites": {"La": {"Vzz_1e21_V_per_m2": 5.12, "asymmetry": 0.09, "Vzz_axis": "along c", "isotope": "139La", "quadrupole_coupling_size_MHz": 25.5, "highest_NQR_line_MHz": 5.47}, "Rh": {"Vzz_1e21_V_per_m2": 6.54, "asymmetry": 0.63}}}, "structure": {"cell": {"a": 3.972, "b": 11.518, "c": 4.13}, "sites": [["La", "4c", 0, 0.1383, 0.25], ["Rh", "4c", 0, 0.4118, 0.25]], "relaxed_in": "r²SCAN", "starting_structure": "a calculated one from the Materials Project"}, "ground_state": {"method": "r²SCAN", "program": "dft", "energy_above_hull_meV_per_atom": 43, "magnetic_order": "none"}, "notes_on_the_results": {"notes": ["At Rh, a coarser mesh of k-points may change the gradient by up to a quarter, or by 0.04 × 10²¹ V/m² where it is small.", "The remaining notes are on the crystal's structure and ground state.", "The crystal lies 43 meV per atom above another structure of this formula, one from Alexandria in space group P6_3/mmc."]}, "run_times": {"this_property": ["r²SCAN single point with electric field gradients, 2 runs (4 atoms): 17 s (4,200 k-points) and 20 s (11,172 k-points) on 16 vCPUs (AMD EPYC)."]}}